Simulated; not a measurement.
{"formula": "WFe2", "space_group": "P6_3/mmc", "property": "surface energy and work function", "of": {"face": "(1 0 -1 1)", "terminations": ["2 Fe, with Fe at 0.29 Å beneath it as cut", "W, with WFe at 0.64 Å beneath it as cut"]}, "method": {"name": "r²SCAN on a slab", "program": "dft", "known_error": "In our r²SCAN tests on four faces of Fe and Ni, work functions were 0.25 to 1.0 eV too low, and Fe's mean surface energy matched measurement; other magnets' are untested."}, "notes": ["The slab was started in the crystal's magnetic order, and no other was tried at the face.", "The surface stress is rough: in our test on one face of a metal, it went from 0.8 to 1.9 N/m with the mesh and the thickness.", "The moments are sizes, for each element's outermost atoms, however deep those lie. Each is within a sphere whose radius is about 0.4 of its atom's shortest bond, so a change in that bond at the face changes the value by that alone.", "The cut breaks 44.9 W–Fe (2.77 to 2.82 Å), 16.6 Fe–Fe (2.35 to 2.44 Å) and 7.1 W–W (2.92 Å) bonds per nm², for the two new faces together.", "The slab's two sides differ, so its energy and stress are their means, and any pair of numbers is in the order of the terminations.", "The slab is bare and stoichiometric. A learned potential (PET-OMat) chose its cut and starting positions, from which r²SCAN relaxed it, with its middle held. A reconstruction may have been missed, and no other thickness was tried.", "The values leave out spin–orbit coupling.", "The remaining notes are on the crystal's structure and ground state.", "r²SCAN puts the magnetic metals Cr, Fe and Co too low in energy beside many of their compounds, so one that has been made can seem unstable, most of all where that element is among its competing phases.", "r²SCAN can give a metal moments that are too large, or that the real one lacks, and can choose the wrong order."], "values": {"mean_surface_energy_J_per_m2": 3.09, "work_function_eV": [4.22, 4.4], "mean_tensile_surface_stress_averaged_over_directions_N_per_m": 3.0, "outer_atoms_move_out_from_slab_middle_A": [{"Fe": 0.0}, {"W": -0.38}], "moment_within_spheres_of_topmost_atoms_μB": [{"Fe": 2.92}, {"Fe": 3.04}], "their_moment_within_spheres_in_the_crystal_μB": [{"Fe": 2.62}, {"Fe": 2.62}]}, "structure": {"cell": {"a": 4.785, "c": 7.806}, "sites": [["W", "4f", "1/3", "2/3", 0.06], ["Fe", "2a", 0, 0, 0], ["Fe", "6h", 0.8301, 0.6602, 0.25]], "relaxed_in": "r²SCAN", "starting_structure": "a calculated one from the Materials Project", "slab": {"atoms": 36, "thickness_A": 11.0, "surface_cell": {"a": 4.78, "b": 9.16, "gamma": 74.9}}}, "ground_state": {"method": "r²SCAN", "program": "dft", "energy_above_hull_meV_per_atom": 133, "magnetic_order": "ferromagnetic"}, "notes_on_the_results": {"notes": ["Another cut of this face gives 2.9 J/m²."]}, "run_times": {"this_property": ["The learned potential PET-OMat, first guess at the structure, which DFT may not use (12 atoms): 12 s on 4 vCPUs (AMD EPYC).", "The learned potential PET-OMat, screening and relaxations of candidate slabs, 4 runs (at most 96 atoms): from 64 s (1 face) to 2.6 min (12 faces) on 16 vCPUs, summing to 6.5 min.", "r²SCAN relaxation in a fixed cell, 3 runs (36 atoms, spin-polarised, cell with vacuum): from 69 s (40 k-points, 6 steps) to 3.2 min (32 k-points, 7 steps) on 16 vCPUs (AMD EPYC), summing to 6.5 min.", "r²SCAN single point, 4 runs (spin-polarised): from 90 s (12 atoms, 1,296 k-points) to 4.3 min (36 atoms, 72 k-points, cell with vacuum) on 16 vCPUs (AMD EPYC), summing to 9.3 min.", "r²SCAN single point, 3 runs (spin-polarised): from 1.7 min (12 atoms, 1,296 k-points) to 2.9 min (24 atoms, 144 k-points, cell with vacuum) on 4 vCPUs, summing to 7.3 min.", "r²SCAN single point (72 atoms, 36 k-points, spin-polarised, cell with vacuum): 5.6 min on 16 vCPUs (AMD EPYC).", "r²SCAN single point (24 atoms, 648 k-points, spin-polarised): 9 s on one H100 GPU.", "r²SCAN relaxation in a fixed cell (24 atoms, 64 k-points, spin-polarised, cell with vacuum, 5 steps): 5.8 min on 4 vCPUs (Intel Xeon Platinum 8259CL).", "r²SCAN relaxation in a fixed cell (72 atoms, 16 k-points, spin-polarised, cell with vacuum, 6 steps): 7.2 min on 16 vCPUs (Intel Xeon).", "Together these used 10 vCPU-hours and 9 s of an H100.", "These runs were for 5 cuts of its faces together."]}}